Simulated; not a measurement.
{"material": "amorphous Y₀.₇B₀.₃O₁.₅ on 4H-SiC", "family": "amorphous insulators on GaN and silicon carbide", "design": {"channel": "4H-SiC", "host": "Y", "guest": "B", "share": 0.3, "nitrogen": 0}, "what": "band alignment of amorphous Y₀.₇B₀.₃O₁.₅ on 4H-SiC(0001)", "method": "The line-up is the mean of 10 stacks in r²SCAN, and the insulator's edges are the median of 6 vibrating cells in dielectric-dependent PBE0. All were quenched with the learned potential PET-MAD. The channel's edges are HSE06's, with spin–orbit coupling. The code is our DFT code, but for the channel's lattice and spin–orbit shift and the permittivity, which are VASP's. The interfaces are abrupt, with no interlayer. A stack has a gap if r²SCAN gives it over 0.3 eV at its one k-point. The others are averaged in, and the barriers are unsound if they are the majority. The optical permittivity is from r²SCAN in VASP.", "check_against_measurements": {"summary": "Barriers for holes were compared with 18 photoemission values from three groups, mostly of simple oxides on GaN. A change of insulator within one group's values was 0.63 eV off, against 1.03 eV for predicting no change, but among the metal oxides alone it was hardly better than predicting no change. Barriers for electrons failed the same check (1.6 eV off, no better than no change), and oxynitrides, the interface's own dipole and the other properties are unchecked.", "properties": {"barrier for holes": {"bar": "missed, with an error in a change of 0.63 eV, where 0.5 was allowed and predicting no change gives 1.03", "least_change_taken_as_resolved": "0.65 eV"}}, "failed": {"barrier for electrons": "an error in a change of 1.63 eV, against a bar of 0.50 and 1.60 for predicting no change"}}, "known_limit": "Against 12 measured cases on GaN and SiC, ten of this method's conduction edges were within about 0.8 eV, as often high as low. MgO's was about 3 eV too low, and that of an oxide of Al and Ti 1.5 eV too high. So a change in the barrier for electrons between insulators was no better than predicting none.", "caveats": ["By our own rule, a cell is partly crystallised if its cations' strongest Bragg peak is over half a perfect crystal's. Glassy ones have 0.15 to 0.4 of it, and some lie between.", "The hybrid's gaps of these glasses can miss those of real films by about 2 eV either way. Silica's is 9.9 eV against a measured 8.9 (Afanas'ev and Stesmans, 2000), and MgO's barriers on GaN are 2.3 eV for holes and 0.1 for electrons, against a measured 1.2 and 2.8 (Supardan and colleagues, 2019)."], "percent_of_stacks_with_a_gap": 100.0, "channel_gap_ev": 3.137, "values": {"electron_barrier_ev": 0.802, "hole_barrier_ev": 2.552, "insulator_gap_ev": 6.491, "density_g_cm3": 4.36, "optical_permittivity": 3.349}, "standard_errors_of_sampling": {"electron_barrier_ev": 0.155, "hole_barrier_ev": 0.121, "insulator_gap_ev": 0.137, "density_g_cm3": 0.037, "optical_permittivity": 0.023}, "partly_crystallised_but_counted_with_the_rest": {"stacks": "0 of 10", "cells_of_the_glass": "0 of 6"}, "definitions": "The barrier for holes is the channel's valence edge less the insulator's, and that for electrons is the insulator's conduction edge less the channel's. By our own rule, the glass's valence edge passes over one filled level for every 20 anions, which in oxides usually puts it 0.2 to 0.7 eV under the highest, and with nitrogen can put it further. Its conduction edge passes over up to as many empty levels that are spread over fewer than ten atoms.", "run_times": ["r²SCAN and HSE06 on the channel's crystal in our DFT code (8 atoms): 8 s on 16 vCPUs (Intel Xeon).", "melt, quench and vibrations of the glass with PET-MAD, 6 runs (100 atoms): 1,463 to 1,581 s each on 4 vCPUs (AMD EPYC).", "r²SCAN relaxation of the glass in our DFT code, 6 runs (100 atoms): 143 to 268 s each on 16 vCPUs (AMD EPYC).", "levels of the glass in our DFT code, once with HSE06 and twice with dielectric-dependent PBE0, 6 runs (100 atoms): 179 to 656 s each on 16 vCPUs (AMD EPYC, Intel Xeon).", "melt and quench of the insulator on the channel with PET-MAD, 10 runs (280 atoms): 1,084 to 1,749 s each on 16 vCPUs (AMD EPYC, Intel Xeon).", "r²SCAN relaxation of the stack in our DFT code, 10 runs (376 atoms): 214 to 684 s each on 16 vCPUs (AMD EPYC, Intel Xeon)."]}